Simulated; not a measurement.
{"formula": "C6H7BrN2O3Pb", "space_group": "P2_1/c", "property": "one free layer's structure and bands, and the energy to peel it off the crystal", "method": {"name": "r²SCAN+rVV10, with HSE06 for the gap that is marked so", "program": "dft", "known_error": "In our tests its exfoliation energies lay within the wide scatter of measurements for three crystals and 35% under the one measurement for a fourth, the gaps of 11 monolayers were on average a fifth narrower than tunnelling spectra give on a substrate (which itself narrows them), and the ionisation energies of three dichalcogenides were within 0.15 eV of the usual values on a substrate, so that with the narrow gaps their affinities came out 0.4 to 0.6 eV too large, while wide-gap BN's ionisation energy was 1.5 eV too small. Those tests were all without HSE06."}, "notes": ["Energies are for each Å² that the layer has in the crystal.", "The layers touch through hydrogen atoms and may be held by hydrogen bonds, which hold none of the crystals in our tests.", "Here k is in the reciprocal vectors of the layer's cell.", "The layer's other figures leave out spin–orbit coupling.", "The shortest contact between the crystal's layers is N–H.", "The layer was relaxed with about 14 Å of vacuum between its images, keeping its symmetry, and wasn't tested for distortions or unstable vibrations.", "The space group and the ground state are the bulk crystal's, as are the sizes of the errors in the later notes, though their warnings about the method hold for the layer too.", "The remaining notes are on the crystal's structure and ground state.", "The gap in r²SCAN+rVV10 is typically 20 to 30% too narrow, by our tests."], "caution": "Some of these results are doubtful; see the notes after them.", "structure": {"free_layer": {"layer_group_in_its_standard_setting": "p2_111", "cell": {"a": 5.74, "b": 7.709, "gamma": 90.0}, "columns": ["element", "x", "y", "height_Å"], "atoms": [["Pb", 0.4248, 0.2369, -0.543], ["Pb", 0.9248, 0.7631, 0.543], ["C", 0.5474, 0.6758, -4.292], ["C", 0.0312, 0.9448, -3.965], ["C", 0.3428, 0.7656, -3.699], ["C", 0.9658, 0.9203, -2.638], ["C", 0.2806, 0.743, -2.354], ["C", 0.7482, 0.0017, -2.1], ["C", 0.2482, 0.9983, 2.1], ["C", 0.7805, 0.257, 2.354], ["C", 0.4658, 0.0797, 2.638], ["C", 0.8428, 0.2344, 3.699], ["C", 0.5312, 0.0552, 3.965], ["C", 0.0474, 0.3242, 4.292], ["O", 0.2961, 0.3487, -3.223], ["O", 0.6217, 0.0844, -2.88], ["O", 0.7044, 0.9821, -0.854], ["O", 0.2044, 0.0179, 0.854], ["O", 0.1217, 0.9156, 2.88], ["O", 0.7961, 0.6513, 3.223], ["N", 0.2169, 0.8687, -4.496], ["N", 0.0945, 0.8198, -1.833], ["N", 0.5945, 0.1802, 1.833], ["N", 0.7169, 0.1313, 4.496], ["H", 0.6442, 0.7655, -4.923], ["H", 0.486, 0.5695, -4.922], ["H", 0.9269, 0.028, -4.603], ["H", 0.6599, 0.62, -3.526], ["H", 0.3719, 0.2421, -3.491], ["H", 0.1318, 0.3246, -3.14], ["H", 0.3829, 0.6613, -1.695], ["H", 0.8829, 0.3387, 1.695], ["H", 0.6318, 0.6754, 3.14], ["H", 0.8719, 0.7579, 3.491], ["H", 0.1599, 0.38, 3.526], ["H", 0.4269, 0.972, 4.603], ["H", 0.986, 0.4305, 4.922], ["H", 0.1442, 0.2345, 4.923], ["Br", 0.8661, 0.4188, -1.099], ["Br", 0.3661, 0.5812, 1.099]], "relaxed_in": "r²SCAN+rVV10"}, "bulk_crystal": {"cell": {"a": 7.499, "b": 6.69, "c": 18.807, "beta": 96.97}, "sites": [["Pb", "4e", 0.2022, 0.2328, 0.2174], ["C", "4e", 0.038, 0.0861, 0.8611], ["C", "4e", 0.132, 0.2306, 0.393], ["C", "4e", 0.1467, 0.1944, 0.4662], ["C", "4e", 0.2732, 0.5665, 0.877], ["C", "4e", 0.2844, 0.6065, 0.9505], ["C", "4e", 0.3624, 0.7054, 0.4829], ["O", "4e", 0.0187, 0.0704, 0.7929], ["O", "4e", 0.0185, 0.039, 0.0981], ["O", "4e", 0.2337, 0.5459, 0.1387], ["N", "4e", 0.1979, 0.1002, 0.3492], ["N", "4e", 0.2223, 0.0276, 0.4943], ["H", "4e", 0.0954, 0.1992, 1.0023], ["H", "4e", 0.237, -0.0262, 0.5867], ["H", "4e", 0.2574, 0.6191, 0.5047], ["H", "4e", 0.3263, 0.6711, 0.8406], ["H", "4e", 0.3149, 0.6554, 0.1542], ["H", "4e", 0.4208, 0.6147, 0.4436], ["H", "4e", 0.4647, 0.7384, 0.5279], ["Br", "4e", 0.491, 0.5616, 0.6885]], "relaxed_in": "r²SCAN+rVV10", "starting_structure": "a measured one from the Crystallography Open Database"}}, "values": {"exfoliation_energy_meV_per_Å2": null, "exfoliation_energy_without_relaxing_the_layer_meV_per_Å2": 32.5, "layer_band_gap_eV": null, "layer_spacing_in_the_crystal_Å": 9.33, "shortest_contact_between_layers_Å": 1.76}, "ground_state": {"method": "r²SCAN+rVV10", "program": "dft", "energy_above_hull_meV_per_atom": 172, "magnetic_order": "none"}, "notes_on_the_results": {"notes": ["The state of the free layer is in doubt, since its cell was still changing at our limit on its steps. So the relaxed layer's figures are unreliable, and none is given as a value. Its structure is given as its runs left it.", "The layer changes its shape when it's freed, with atoms moving by up to 1.4 Å.", "The layer's gap comes out indirect, with its valence top at Γ and its conduction bottom at a point near k = (0.36, 0.5), but by under 0.1 eV, too little for the method to settle.", "In HSE06, by the DFT code, at the same positions and without spin–orbit coupling, the layer's gap is 3.79 eV, direct or nearly so. The crystal's gap in HSE06 is 3.06 eV.", "In the DFT code's r²SCAN+rVV10, the layer's gap is 2.89 eV with spin–orbit coupling and 2.94 eV without.", "The remaining notes are on the crystal's structure and ground state.", "The crystal's relaxation moved far from the starting structure."]}, "run_times": {"this_property": ["r²SCAN+rVV10 single point, 10 runs: from 11 s (40 atoms, 8 k-points, cell with vacuum) to 22 s (80 atoms, 24 k-points) on 16 vCPUs, summing to 2.6 min.", "r²SCAN+rVV10 relaxation in a fixed cell, 12 runs: from 21 s (40 atoms, 12 k-points, cell with vacuum, 6 steps) to 73 s (40 atoms, 12 k-points, cell with vacuum, 12 steps) on 16 vCPUs, summing to 7.6 min.", "r²SCAN+rVV10 single point with band energies, 4 runs (40 atoms, 12 k-points, cell with vacuum): from 24 s (bands at 19 k-points) to 29 s (bands at 37 k-points) on 16 vCPUs (AMD EPYC), summing to 1.8 min.", "HSE06 single point with band energies, 2 runs (9 k-points, bands at 1 k-point): 43 s (40 atoms, cell with vacuum) and 52 s (80 atoms) on 32 vCPUs (AMD EPYC).", "r²SCAN+rVV10+SOC single point with band energies (40 atoms, 8 k-points, bands at 12 k-points, cell with vacuum): 43 s on 16 vCPUs (AMD EPYC).", "Together these used 4.2 vCPU-hours."]}}